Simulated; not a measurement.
{"material": "amorphous Sc₀.₈Hf₀.₂O₁.₆ on GaN", "family": "amorphous insulators on GaN and silicon carbide", "design": {"channel": "GaN", "host": "Sc", "guest": "Hf", "share": 0.2, "nitrogen": 0}, "what": "one cell of amorphous Sc₀.₈Hf₀.₂O₁.₆", "formula": "Hf8Sc32O64", "method": "Quenched from the melt with the learned potential PET-MAD, which also gave the vibrations, and relaxed with its cell in r²SCAN (our DFT code). The gap with vibrations is from one snapshot, so its difference from the gap at rest is noisy. A gap is at Γ. It passes over one filled level for every 20 anions, and up to as many empty ones that are spread over fewer than ten atoms. Our DFT code is version 0.2.0, and VASP is version 6.6.1, in our patched build r10. PET-MAD gives forces in two ways, as the gradient of its energy and by a quicker direct prediction, which needn't agree with it. This cell was quenched with the gradient, and the glasses in the method's own check against measurements with the direct forces. The optical permittivity is from r²SCAN in VASP.", "check_against_measurements": {"summary": "Barriers for holes were compared with 18 photoemission values from three groups, mostly of simple oxides on GaN. A change of insulator within one group's values was 0.63 eV off, against 1.03 eV for predicting no change, but among the metal oxides alone it was hardly better than predicting no change. Barriers for electrons failed the same check (1.6 eV off, no better than no change), and oxynitrides, the interface's own dipole and the other properties are unchecked.", "properties": {"barrier for holes": {"bar": "missed, with an error in a change of 0.63 eV, where 0.5 was allowed and predicting no change gives 1.03", "least_change_taken_as_resolved": "0.65 eV"}}, "failed": {"barrier for electrons": "an error in a change of 1.63 eV, against a bar of 0.50 and 1.60 for predicting no change"}}, "known_limit": "Against 12 measured cases on GaN and SiC, ten of this method's conduction edges were within about 0.8 eV, as often high as low. MgO's was about 3 eV too low, and that of an oxide of Al and Ti 1.5 eV too high. So a change in the barrier for electrons between insulators was no better than predicting none.", "caveats": ["By our own rule, a cell is partly crystallised if its cations' strongest Bragg peak is over half a perfect crystal's. Glassy ones have 0.15 to 0.4 of it, and some lie between.", "The hybrid's gaps of these glasses can miss those of real films by about 2 eV either way. Silica's is 9.9 eV against a measured 8.9 (Afanas'ev and Stesmans, 2000), and MgO's barriers on GaN are 2.3 eV for holes and 0.1 for electrons, against a measured 1.2 and 2.8 (Supardan and colleagues, 2019)."], "quench_ps": 13.8, "partly_crystallised": false, "density_g_cm3": 5.056, "optical_permittivity_zz": 4.24, "gap_ev": {"r2scan": 4.421, "hse06": 5.591, "dielectric_dependent_pbe0": 6.216, "dielectric_dependent_pbe0_with_vibrations": 5.648}, "cations": {"Hf": {"anions_around": 6.125, "median_bond_angstrom": 2.093}, "Sc": {"anions_around": 5.938, "median_bond_angstrom": 2.124}}, "largest_force_left_ev_angstrom": 0.057, "structure_from_learned_potential": {"lattice_angstrom": [[10.838, 0.0, 0.0], [0.0, 10.838, 0.0], [0.0, 0.0, 10.838]], "sites_fractional": [["O", 0.0548, 0.0037, 0.4408], ["O", 0.9646, 0.7163, 0.234], ["O", 0.2633, 0.1886, 0.0732], ["O", 0.6549, 0.2698, 0.6185], ["O", 0.7525, 0.7213, 0.9363], ["O", 0.677, 0.1078, 0.2784], ["Sc", 0.5614, 0.3986, 0.7097], ["Sc", 0.8793, 0.6399, 0.0734], ["Sc", 0.0878, 0.138, 0.0156], ["O", 0.0993, 0.514, 0.1574], ["Sc", 0.3117, 0.2252, 0.2555], ["O", 0.6857, 0.9473, 0.0288], ["O", 0.1028, 0.3974, 0.7994], ["Sc", 0.107, 0.4527, 0.9841], ["Sc", 0.6939, 0.5262, 0.2515], ["O", 0.9115, 0.3203, 0.6142], ["Sc", 0.5964, 0.779, 0.0739], ["Sc", 0.1963, 0.4032, 0.4703], ["O", 0.7692, 0.5811, 0.6386], ["O", 0.9746, 0.0877, 0.6649], ["Hf", 0.8864, 0.4557, 0.7415], ["Sc", 0.0095, 0.1763, 0.4751], ["Sc", 0.3884, 0.715, 0.2792], ["O", 0.7798, 0.0716, 0.5333], ["O", 0.9301, 0.5215, 0.9297], ["O", 0.5313, 0.7985, 0.8993], ["Sc", 0.2781, 0.4662, 0.7701], ["O", 0.2035, 0.799, 0.2339], ["O", 0.141, 0.019, 0.1452], ["O", 0.635, 0.8508, 0.4152], ["Hf", 0.7055, 0.2121, 0.4337], ["O", 0.8783, 0.2792, 0.8417], ["O", 0.2908, 0.399, 0.9544], ["O", 0.747, 0.2255, 0.073], ["Sc", 0.8075, 0.8028, 0.3299], ["O", 0.6208, 0.7758, 0.6573], ["Hf", 0.8353, 0.8944, 0.9025], ["O", 0.3248, 0.0437, 0.3207], ["O", 0.5419, 0.6147, 0.3373], ["Hf", 0.9941, 0.3748, 0.248], ["O", 0.7815, 0.6112, 0.3985], ["O", 0.5154, 0.2884, 0.9676], ["O", 0.4073, 0.0429, 0.933], ["Sc", 0.3944, 0.1577, 0.5769], ["Sc", 0.79, 0.0626, 0.1349], ["Sc", 0.0515, 0.7189, 0.8102], ["Hf", 0.0382, 0.8707, 0.1464], ["O", 0.4312, 0.6513, 0.078], ["O", 0.4876, 0.0237, 0.7005], ["O", 0.4673, 0.1231, 0.1727], ["Sc", 0.937, 0.6312, 0.5157], ["O", 0.5324, 0.5123, 0.5625], ["Sc", 0.3266, 0.9899, 0.1044], ["Sc", 0.0701, 0.232, 0.7329], ["O", 0.3545, 0.7781, 0.7327], ["O", 0.634, 0.459, 0.0853], ["O", 0.1996, 0.6124, 0.8793], ["O", 0.3618, 0.2999, 0.44], ["O", 0.2589, 0.8639, 0.9608], ["O", 0.8897, 0.941, 0.2349], ["O", 0.7062, 0.4579, 0.8249], ["O", 0.1826, 0.1294, 0.8458], ["Sc", 0.9877, 0.9125, 0.5944], ["Hf", 0.3564, 0.2219, 0.913], ["O", 0.9115, 0.832, 0.7545], ["O", 0.3567, 0.7968, 0.4448], ["O", 0.4656, 0.5486, 0.8341], ["Sc", 0.7922, 0.378, 0.9909], ["O", 0.2942, 0.5558, 0.3485], ["Hf", 0.6391, 0.659, 0.5121], ["Sc", 0.5831, 0.2643, 0.1559], ["O", 0.105, 0.7309, 0.4724], ["Sc", 0.4564, 0.4496, 0.3816], ["O", 0.422, 0.3743, 0.2007], ["O", 0.0039, 0.5935, 0.6848], ["O", 0.1355, 0.2749, 0.3246], ["O", 0.4686, 0.8674, 0.1849], ["Sc", 0.5183, 0.0031, 0.3107], ["O", 0.5405, 0.0962, 0.4733], ["O", 0.9851, 0.7791, 0.99], ["Sc", 0.6333, 0.954, 0.5802], ["O", 0.2585, 0.5262, 0.6003], ["Sc", 0.6433, 0.654, 0.7997], ["O", 0.3895, 0.2983, 0.7306], ["O", 0.8519, 0.471, 0.1654], ["O", 0.8685, 0.8039, 0.5036], ["O", 0.936, 0.0173, 0.0049], ["O", 0.1381, 0.8381, 0.6931], ["Sc", 0.4562, 0.4668, 0.0305], ["Sc", 0.2602, 0.7105, 0.5803], ["Sc", 0.5618, 0.9807, 0.8631], ["Sc", 0.8055, 0.1707, 0.7025], ["O", 0.2742, 0.0217, 0.5837], ["Hf", 0.3543, 0.7185, 0.9095], ["O", 0.6286, 0.3604, 0.3361], ["O", 0.7279, 0.7034, 0.1767], ["O", 0.1514, 0.258, 0.5724], ["O", 0.0186, 0.2994, 0.0719], ["Sc", 0.2224, 0.9311, 0.4151], ["Sc", 0.1252, 0.6354, 0.3022], ["O", 0.7325, 0.0109, 0.7875], ["Sc", 0.2825, 0.951, 0.7562], ["O", 0.8802, 0.2554, 0.3554], ["O", 0.0336, 0.4929, 0.4011]]}, "structure_after_r2scan": {"lattice_angstrom": [[11.238, 0.221, -0.049], [0.221, 10.834, -0.398], [-0.049, -0.398, 10.514]], "sites_fractional": [["O", 0.0569, 0.985, 0.4381], ["O", 0.9651, 0.7329, 0.2498], ["O", 0.2824, 0.1677, 0.0701], ["O", 0.6495, 0.2595, 0.6637], ["O", 0.7746, 0.7467, 0.944], ["O", 0.6839, 0.1427, 0.2888], ["Sc", 0.5535, 0.3924, 0.7565], ["Sc", 0.8998, 0.6447, 0.082], ["Sc", 0.1044, 0.1373, 0.0369], ["O", 0.0691, 0.5368, 0.1375], ["Sc", 0.3213, 0.2269, 0.2626], ["O", 0.7186, 0.9628, 0.0584], ["O", 0.0906, 0.3674, 0.7708], ["Sc", 0.099, 0.4441, 0.9688], ["Sc", 0.6846, 0.5408, 0.2451], ["O", 0.8612, 0.3137, 0.5737], ["Sc", 0.6245, 0.8172, 0.0736], ["Sc", 0.1775, 0.3998, 0.4606], ["O", 0.7835, 0.5728, 0.6468], ["O", 0.9826, 0.0889, 0.6657], ["Hf", 0.9105, 0.4355, 0.7224], ["Sc", 0.9643, 0.1489, 0.4636], ["Sc", 0.3851, 0.7199, 0.2832], ["O", 0.7873, 0.0913, 0.5209], ["O", 0.9411, 0.5433, 0.906], ["O", 0.5395, 0.7598, 0.9074], ["Sc", 0.2654, 0.4489, 0.7626], ["O", 0.2, 0.7995, 0.2501], ["O", 0.1646, 0.0198, 0.1747], ["O", 0.6505, 0.8944, 0.3918], ["Hf", 0.6921, 0.2505, 0.4699], ["O", 0.8577, 0.3032, 0.8363], ["O", 0.2729, 0.3776, 0.9558], ["O", 0.7359, 0.2306, 0.0644], ["Sc", 0.8077, 0.8153, 0.3296], ["O", 0.6281, 0.769, 0.6564], ["Hf", 0.8449, 0.9165, 0.9145], ["O", 0.35, 0.0637, 0.3705], ["O", 0.5345, 0.6209, 0.3593], ["Hf", 0.9927, 0.3804, 0.2323], ["O", 0.7775, 0.6193, 0.4018], ["O", 0.5046, 0.2964, 0.9236], ["O", 0.411, 0.019, 0.8838], ["Sc", 0.3967, 0.1369, 0.5608], ["Sc", 0.8183, 0.1026, 0.1671], ["Sc", 0.0406, 0.6979, 0.8223], ["Hf", 0.0411, 0.8883, 0.1724], ["O", 0.3919, 0.6349, 0.0889], ["O", 0.5206, 0.0027, 0.6247], ["O", 0.4758, 0.1212, 0.1701], ["Sc", 0.9321, 0.6354, 0.5143], ["O", 0.542, 0.4911, 0.5822], ["Sc", 0.344, 0.9833, 0.0941], ["Sc", 0.133, 0.1852, 0.6911], ["O", 0.3675, 0.7865, 0.736], ["O", 0.6099, 0.4492, 0.0952], ["O", 0.1977, 0.6044, 0.8748], ["O", 0.3422, 0.315, 0.4453], ["O", 0.2674, 0.8576, 0.9686], ["O", 0.8911, 0.9583, 0.2576], ["O", 0.6812, 0.4843, 0.8491], ["O", 0.1767, 0.1093, 0.8606], ["Sc", 0.0062, 0.8971, 0.6005], ["Hf", 0.3579, 0.2032, 0.9029], ["O", 0.925, 0.8282, 0.7633], ["O", 0.3399, 0.8051, 0.4576], ["O", 0.4233, 0.5218, 0.839], ["Sc", 0.7665, 0.3839, 0.9902], ["O", 0.2909, 0.5713, 0.3538], ["Hf", 0.6422, 0.6237, 0.5263], ["Sc", 0.5906, 0.266, 0.1746], ["O", 0.0896, 0.7312, 0.4852], ["Sc", 0.4418, 0.4561, 0.3997], ["O", 0.4244, 0.3689, 0.2133], ["O", 0.0132, 0.5747, 0.6671], ["O", 0.1594, 0.3184, 0.2747], ["O", 0.4698, 0.8711, 0.186], ["Sc", 0.5383, 0.0278, 0.3178], ["O", 0.5365, 0.1733, 0.4573], ["O", 0.9966, 0.7877, 0.0087], ["Sc", 0.695, 0.9408, 0.573], ["O", 0.2598, 0.5215, 0.5975], ["Sc", 0.688, 0.6582, 0.8097], ["O", 0.3336, 0.2607, 0.7181], ["O", 0.8414, 0.4757, 0.152], ["O", 0.8557, 0.825, 0.5189], ["O", 0.956, 0.0288, 0.0279], ["O", 0.1412, 0.8149, 0.7117], ["Sc", 0.4329, 0.4538, 0.0413], ["Sc", 0.2519, 0.7054, 0.5784], ["Sc", 0.5096, 0.8935, 0.7642], ["Sc", 0.8078, 0.1659, 0.7154], ["O", 0.25, 0.0321, 0.6157], ["Hf", 0.3569, 0.6955, 0.9145], ["O", 0.6383, 0.387, 0.3496], ["O", 0.7292, 0.7082, 0.1765], ["O", 0.1054, 0.2506, 0.5199], ["O", 0.0229, 0.3031, 0.051], ["Sc", 0.2286, 0.9448, 0.412], ["Sc", 0.1234, 0.6408, 0.3005], ["O", 0.7485, 0.0032, 0.7782], ["Sc", 0.2493, 0.9395, 0.7902], ["O", 0.9151, 0.2305, 0.2953], ["O", 0.0244, 0.5017, 0.3915]]}, "run_times": ["r²SCAN and HSE06 on the channel's crystal in our DFT code (4 atoms): 11 s on 16 vCPUs (Intel Xeon).", "melt and quench of the insulator on the channel with PET-MAD, 10 runs (281 atoms): 545 to 2,305 s each on 16 vCPUs (AMD EPYC, Intel Xeon).", "r²SCAN relaxation of the stack in our DFT code, 10 runs (371 atoms): 350 to 603 s each on 16 vCPUs (AMD EPYC, Intel Xeon).", "melt, quench and vibrations of the glass with PET-MAD, on its energy's gradient, 6 runs (104 atoms): 3,239 to 3,490 s each on 4 vCPUs (AMD EPYC).", "r²SCAN relaxation of the glass in our DFT code, 6 runs (104 atoms): 71 to 275 s each on 16 vCPUs (AMD EPYC, Intel Xeon).", "levels of the glass in our DFT code, once with HSE06 and twice with dielectric-dependent PBE0, 6 runs (104 atoms): 280 to 722 s each on 16 vCPUs (AMD EPYC, Intel Xeon)."]}